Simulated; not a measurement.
{"formula": "AlMoSbO6", "space_group": "P-31c", "property": "Mössbauer parameters", "of": {"nucleus": "121Sb"}, "method": {"name": "r²SCAN", "program": "dft", "known_error": "In our tests its isomer shifts missed 16 measured ones by 0.5 mm/s on average, and its quadrupole couplings missed 83 measured ones of various elements, three of them Sb's, by 10% in the median."}, "notes": ["The parameters are for atoms at rest. Velocities are for the γ ray of 37.13 keV. The coupling is eQVzz, for the ground level's tabulated quadrupole moment Q of −543 mb (Stone, IAEA, INDC(NDS)-0833, 2021).", "The hyperfine field rests on the calculated magnetic order, leaves out its orbital and dipolar parts, and isn't given as a value. At Sb in Pd₂MnSb it was 15% too large (Phys. Rev. C 13, OSTI 7362589).", "The isomer shift is against InSb, from the density at the nucleus by a straight line that is fitted to the measured shifts of 16 sites. In our tests that line put InSb itself at +0.47 mm/s, and not at zero. How well it ranks similar crystals hasn't been tested.", "Spin–orbit coupling is left out, which can move the gradients at and beside Sb. In our tests it moved some heavy elements' by next to nothing, and Bi's in Bi₂Se₃ by over half.", "The gradients are those of the magnetic state, whose order, uneven filling of the orbitals or slight distortion can give a site a gradient or an asymmetry that the structure's symmetry forbids.", "A range runs over a site's atoms, which the magnetic state makes differ.", "The remaining notes are on the crystal's structure and ground state.", "r²SCAN can choose the wrong magnetic order, or give one to a crystal that really has none."], "caution": "The crystal's structure or ground state is in some doubt; see the notes after the results.", "structure": {"cell": {"a": 4.972, "c": 8.845}, "sites": [["Al", "2c", "1/3", "2/3", 0.25], ["Mo", "2b", 0, 0, 0], ["Sb", "2d", "2/3", "1/3", 0.25], ["O", "12i", 0.0131, 0.3458, 0.1324]], "relaxed_in": "r²SCAN", "starting_structure": "a calculated one from the Alexandria database"}, "values": {"sites": {"Sb": {"isomer_shift_mm_per_s": 7.38, "quadrupole_coupling_mm_per_s": -1.73, "Vzz_1e21_V_per_m2": 3.95, "asymmetry": {"from": 0.03, "to": 0.07}, "Vzz_axis": "along c", "contact_hyperfine_field_T": null}}}, "ground_state": {"method": "r²SCAN", "program": "dft", "energy_above_hull_meV_per_atom": 127, "magnetic_order": "antiferromagnetic"}, "notes_on_the_results": {"notes": ["At Sb the calculation gives a contact hyperfine field of size 0.0 to 21.6 T.", "By Löwdin's projections, Sb's valence shell holds 0.99 s and 1.74 p electrons, of which the p orbital along the axis of Vzz holds 0.58 electrons, and the two across it 0.58 each on average. These counts move charge from anions to cations, so they compare only between sites with like neighbours, and to about 0.03 electron. In our tests an imbalance of under 0.2 electron followed the gradient poorly. In a few test crystals an s electron was worth about −19 mm/s of shift, and a p electron +1.", "The remaining notes are on the crystal's structure and ground state.", "In rougher runs, whose k-points may differ, another magnetic order lies only 3.1 meV per Mo above the one that is given, and has a gap in r²SCAN that is about 0.3 eV narrower.", "Without a U, the gap in r²SCAN of a compound with moments on an open d shell can be several times too narrow."]}, "run_times": {"this_property": ["r²SCAN single point with electric field gradients (72 atoms, 96 k-points, spin-polarised): 2.9 min on 16 vCPUs (AMD EPYC).", "r²SCAN single point (72 atoms, 96 k-points, spin-polarised): 4.1 min on 16 vCPUs (AMD EPYC).", "Together these used 1.9 vCPU-hours."]}}